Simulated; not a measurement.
{"formula": "NaAlO2", "space_group": "P4_12_12", "property": "Bader charges", "method": {"name": "r²SCAN, with Bader's analysis of the density", "program": "our DFT code", "known_error": "In our tests on over 100 crystals, our DFT code's and VASP's mean charges of an element differed by 0.01 e in the median, and by about 0.3 e at most, in perchlorates, where our DFT code's match a calculation with all the electrons."}, "notes": ["A Bader charge is not an oxidation state: in a salt it's usually smaller, and in an alloy it also counts how the atoms share the space.", "Our own script averages the atoms' charges, and gives any maximum of the density on a bond between two like atoms of a non-metal or metalloid to those atoms.", "The remaining notes are on the crystal's structure and ground state.", "The gap in r²SCAN is typically 20 to 30% too narrow, by our tests."], "values": {"mean_charges_e": {"Na": 0.87, "Al": 2.56, "O": -1.72}, "mean_basin_volumes_Å3": {"Na": 8.7, "Al": 3.5, "O": 18.7}}, "structure": {"cell": {"a": 5.308, "c": 7.055}, "sites": [["Na", "4a", 0.2069, 0.2069, 0], ["Al", "4a", 0.8092, 0.8092, 0], ["O", "8b", 0.1336, 0.7702, 0.9523]], "relaxed_in": "r²SCAN", "starting_structure": "a calculated one from the Materials Cloud three-dimensional crystals database, as copied in the data set Massive Atomic Diversity"}, "ground_state": {"method": "r²SCAN", "program": "our DFT code", "energy_above_hull_meV_per_atom": 0, "magnetic_order": "none"}, "run_times": {"this_property": ["Our DFT code, r²SCAN single point with Bader charges (16 atoms, 192 k-points): 16 s on 4 vCPUs (AMD EPYC)."]}}